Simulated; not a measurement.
{"formula": "Zr5RuSb3", "space_group": "P6_3/mcm", "property": "optical response and colour of a metal", "method": {"name": "r²SCAN", "program": "dft", "known_error": "In our tests on 21 metals, its reflectance near 633 nm missed the measured one by 4 percentage points in the median, but by 19 to 28 in copper, TiN and AuAl₂, and in an earlier test by 38 in VN."}, "notes": ["The spectrum is that of independent particles, without local fields or spin–orbit coupling. The free electrons' damping isn't calculated, but taken as 0.1 eV. The transitions between bands are smeared by 0.1 eV, and their lifetimes, which would smooth peaks and dips, are left out.", "A reflectance is a flat surface's at normal incidence, and the colour is that of its mirror reflection in daylight. They and ε are means over polarisations. The film is free-standing and has that mean ε, and the sunlight is AM1.5G. The sphere is far smaller than the wavelength, and a value for a range is a mean over photon energy.", "The lowest plasmon is taken as the first energy at which ε₁ rises through zero with an ε₂ under 2, or under 5 if that zero is sharp. The strongest peak of energy loss can lie far higher. Over 8 eV ε₁ often grazes zero, so the plasmon can be many eV wide, and another zero could have counted. Its energy hasn't been tested against measurement."], "structure": {"cell": {"a": 8.688, "c": 5.871}, "sites": [["Zr", "4d", "1/3", "2/3", 0], ["Zr", "6g", 0.2546, 0, 0.25], ["Ru", "2b", 0, 0, 0], ["Sb", "6g", 0.6057, 0, 0.25]], "relaxed_in": "r²SCAN", "starting_structure": "a calculated one from the Materials Project"}, "values": {"unscreened_plasma_energy_of_free_electrons_eV": 2.52, "least_unscreened_plasma_energy_over_polarisations_eV": 2.11, "polarisation_of_plasmon_and_onset": "along c", "lowest_plasmon_eV": 17.23, "interband_onset_eV": null, "reflectance_percent": {"450 nm": 51, "550 nm": 53, "633 nm": 53, "650 nm": 53}, "permittivity_at_633_nm": {"ε1": 4.8, "ε2": 24}, "interband_ε2": {"0.5 eV": 66, "0.75 eV": 43, "1 eV": 35, "1.25 eV": 29, "1.5 eV": 24, "2 eV": 24, "3 eV": 19, "5 eV": 12}, "colour_CIELAB": {"L*": 78, "a*": 0, "b*": 2, "C*": 2}, "sunlight_absorbed_by_an_opaque_piece_percent": 44, "daylight_through_a_10_nm_film_percent": 20, "width_of_hyperbolic_range_eV": 0.0, "absorption_of_a_small_sphere_in_water_um2_per_um3": {"400 to 700 nm": 12, "700 to 1350 nm": 4.9}, "mean_interband_ε2_from_800_to_2500_nm": 37}, "ground_state": {"method": "r²SCAN", "program": "dft", "energy_above_hull_meV_per_atom": 82, "magnetic_order": "none"}, "notes_on_the_results": {"notes": ["The free electrons' plasma energy is 2.52 eV (2.1 across c and 3.2 along c). The plasmon is given for light polarised along c, where the crystal conducts best. That polarisation's ε₁ first rises through zero at 1.06 eV, but with an ε₂ of 34 that is too damped to count as a plasmon. The lowest zero that is sharp, or has little loss, is the plasmon at 17.23 eV.", "For light polarised along c, the ε₂ of the transitions between bands is already over 1 at 0.3 eV, the lowest energy that is looked at, so no onset is given. A clear window, in which it stays under 1 just above the plasmon, is looked for only where the plasmon lies under 5 eV.", "At 633 nm, depending on the polarisation, it reflects 52% across c and 57% along c, a contrast of 5 points.", "The absorption of a small sphere of it in water has no strong, clear peak between 0.5 and 5 eV, but rises to 44 μm² per μm³ by 5 eV. The sphere's plasmon needs ε₁ near −3.5 and a small ε₂.", "From 3.41 eV to 4.50 eV, ε₁ is negative for one polarisation and positive for another, and that is the widest of several such stretches. But to count as hyperbolic it has to be larger in size than ε₂ in both, and no such range is 0.05 eV wide. Within that stretch it comes nearest at 3.63 eV, where ε is 0.98 + 13i across c and −1.0 + 13i along c."]}, "run_times": {"this_property": ["r²SCAN single point with independent-particle optics (18 atoms, 200 k-points, 169 empty bands): 44 min on 4 vCPUs (AMD EPYC)."]}}